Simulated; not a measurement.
{"formula": "Cs3Fe2Cl8", "space_group": "C2/m", "property": "electric field gradients and quadrupole couplings", "method": {"name": "r²SCAN+U+rVV10 (U = 2.5 eV on Fe)", "program": "dft", "known_error": "In our tests on 74 crystals, none a known magnet or with a U, 83 quadrupole couplings lay typically 10% from the measured ones, but small ones can be far off, and in four salts with nearly degenerate d orbitals Fe's Mössbauer splittings were mostly 1.6 to 3 times too large."}, "notes": ["The gradients are for atoms at rest. Vzz is the tensor's principal value of largest size. A coupling is the size of eQVzz/h, for the isotope's tabulated quadrupole moment Q (Stone, IAEA, INDC(NDS)-0833, 2021). A site's number counts its element's sites in the structure's order.", "The gradients are those of the magnetic state, whose order, uneven filling of the orbitals or slight distortion can give a site a gradient or an asymmetry that the structure's symmetry forbids. Where it makes a site's atoms differ, the largest is given. An NQR line leaves out the hyperfine field of that order, which would split it.", "The remaining notes are on the crystal's structure and ground state.", "r²SCAN+U+rVV10 can choose the wrong magnetic order, or give one to a crystal that really has none.", "With a U, an order of the d orbitals can distort a crystal far more than it really does."], "caution": "Some of these results are doubtful; see the notes after them.", "values": {"sites": {"Cs1": {"Vzz_1e21_V_per_m2": -7.28, "asymmetry": 0.02, "isotope": "133Cs", "quadrupole_coupling_size_MHz": 0.604, "highest_NQR_line_MHz": 0.129}, "Cs2": {"Vzz_1e21_V_per_m2": -1.13, "asymmetry": 0.02, "isotope": "133Cs", "quadrupole_coupling_size_MHz": 0.094, "highest_NQR_line_MHz": 0.02}, "Fe": {"Vzz_1e21_V_per_m2": 10.1, "asymmetry": 0.06}, "Cl1": {"Vzz_1e21_V_per_m2": 7.39, "asymmetry": 0.21, "Vzz_axis": "towards a neighbouring Fe", "isotope": "35Cl", "quadrupole_coupling_size_MHz": 14.6, "highest_NQR_line_MHz": 7.35}, "Cl2": {"Vzz_1e21_V_per_m2": 8.13, "asymmetry": 0.06, "Vzz_axis": "towards a neighbouring Fe", "isotope": "35Cl", "quadrupole_coupling_size_MHz": 16.1, "highest_NQR_line_MHz": 8.03}, "Cl3": {"Vzz_1e21_V_per_m2": 7.45, "asymmetry": 0.11, "Vzz_axis": "towards a neighbouring Fe", "isotope": "35Cl", "quadrupole_coupling_size_MHz": 14.7, "highest_NQR_line_MHz": 7.38}}}, "structure": {"cell": {"a": 12.488, "b": 7.157, "c": 10.155, "beta": 113.35}, "sites": [["Cs", "2a", 0, 0, 0], ["Cs", "4i", 0.2068, 0, 0.6205], ["Fe", "4i", 0.4089, 0, 0.2246], ["Cl", "4i", 0.2656, 0, 0.3068], ["Cl", "4i", 0.3288, 0, 0.9835], ["Cl", "8j", 0.0225, 0.2476, 0.3128]], "relaxed_in": "r²SCAN+U+rVV10 (U = 2.5 eV on Fe)", "starting_structure": "a calculated one from the Alexandria database"}, "ground_state": {"method": "r²SCAN+U+rVV10", "program": "dft", "energy_above_hull_meV_per_atom": 48, "magnetic_order": "ferromagnetic", "kind_of_order_is_decided_in_this_method": false}, "notes_on_the_results": {"notes": ["By Löwdin's projections, Cl1's p orbital along the axis of Vzz holds 1.77 electrons, and the two across it 1.87 each on average; Cl2's p orbital along the axis of Vzz holds 1.76 electrons, and the two across it 1.90 each on average; Cl3's p orbital along the axis of Vzz holds 1.77 electrons, and the two across it 1.87 each on average. These counts move charge from anions to cations, so they compare only between sites with like neighbours, and to about 0.03 electron. In our tests an imbalance of under 0.2 electron followed the gradient poorly.", "At Cs1, Cs2 and Fe, a coarser mesh of k-points may change the gradient by up to a quarter, or by 0.04 × 10²¹ V/m² where it is small.", "The remaining notes are on the crystal's structure and ground state.", "The crystal's relaxation began in space group R-3m with 13 atoms in the primitive cell, and didn't keep that symmetry.", "The magnetic order is undecided, since the lowest states are too close to rank with confidence.", "The electrons with a U may settle in several states, and this is the lowest that a search found in this cell.", "The crystal comes out as a metal with its U, which suits insulators: a U favours moments, and an order of charges or orbitals that would open a gap can be missed."]}, "run_times": {"this_property": ["r²SCAN+U+rVV10 single point with electric field gradients, 2 runs (13 atoms, spin-polarised): 53 s (240 k-points) and 1.8 min (500 k-points) on 16 vCPUs (AMD EPYC).", "r²SCAN+U+rVV10 single point (13 atoms, 240 k-points, spin-polarised): 1.7 min on 16 vCPUs (Intel Xeon).", "Together these used 70 vCPU-minutes."]}}